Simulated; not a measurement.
{"formula": "KCrSnSe4", "space_group": "Pm", "property": "altermagnetism and spin splitting", "method": {"name": "r²SCAN+rVV10", "program": "dft", "known_error": "Its classing of a given order agreed with a second analysis for all 137 antiferromagnets in our tests, so it is as sure as the calculated order and structure."}, "notes": ["The values leave out spin–orbit coupling.", "The remaining notes are on the crystal's structure and ground state.", "Without a U, the gap in r²SCAN+rVV10 of a compound with moments on an open d shell can be several times too narrow.", "r²SCAN+rVV10 can choose the wrong magnetic order, or give one to a crystal that really has none."], "structure": {"cell": {"a": 6.489, "b": 3.82, "c": 8.127, "beta": 106.55}, "sites": [["K", "1a", 0, 0, 0], ["Cr", "1a", 0.1403, 0, 0.5073], ["Sn", "1b", 0.6423, 0.5, 0.5049], ["Se", "1a", 0.5284, 0, 0.6984], ["Se", "1a", 0.7535, 0, 0.3114], ["Se", "1b", 0.0559, 0.5, 0.6895], ["Se", "1b", 0.2275, 0.5, 0.3257]], "relaxed_in": "r²SCAN+rVV10", "starting_structure": "a calculated one, made by putting other elements into a structure from the Materials Project or the Crystallography Open Database and relaxing it with the learned potential PET-OMat"}, "values": {"is_altermagnet": false, "largest_spin_moment_within_a_sphere_μB": 2.9}, "ground_state": {"method": "r²SCAN+rVV10", "program": "dft", "energy_above_hull_meV_per_atom": 0, "magnetic_order": "antiferromagnetic"}, "notes_on_the_results": {"notes": ["In the calculated order, spins are parallel out to 3.82 Å, and opposed in all of the Cr–Cr pairs at 6.49 Å and in all at 7.53 Å. The real crystal's pattern can be another.", "It isn't an altermagnet, since a translation takes one spin's atoms to the other's, which makes the two spins' bands the same at every k-point. None of the orders that were searched is one."]}}